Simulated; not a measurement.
{"formula": "La3AgO6", "space_group": "P2/m", "property": "point defect", "of": {"defect": "Hf on La's site", "site": ["La", "2n", 0.3854, 0.5, 0.2258]}, "method": {"name": "HSE06 supercell at one k-point, with the atoms held where r²SCAN left them after a search in PBEsol, and corrected for its size", "program": "VASP 6.6.1, with our DFT code for the band gap and the permittivities, and pydefect 0.10.1 for the correction"}, "notes": ["Where Hf has a partly filled d or f shell, its levels are less sure, since its structures and spins come from semilocal functionals, and a hybrid too can misplace such a shell.", "Only the nearest neighbours are listed, so longer bonds may be left out.", "Spin–orbit coupling is left out, though it is strong in the 5d shell of Hf, so any level or spin that involves that shell is less sure.", "The remaining notes are on the crystal's structure and ground state.", "In our tests on oxides and fluorides of Cu or Ag that is beyond divalent, the gap in r²SCAN was typically 45 to 65% narrower than HSE06's, which may itself be too wide."], "caution": "Some of these results are doubtful; see the notes after them.", "structure": {"cell": {"a": 3.979, "b": 5.754, "c": 6.978, "beta": 104.16}, "sites": [["Ag", "1a", 0, 0, 0], ["La", "1c", 0, 0, 0.5], ["La", "2n", 0.3854, 0.5, 0.2258], ["O", "2l", 0.5, 0.2538, 0.5], ["O", "4o", 0.1375, 0.2487, 0.8332]], "relaxed_in": "r²SCAN", "starting_structure": "a calculated one, made by putting other elements into a structure from the Materials Project or the Crystallography Open Database and relaxing it with the learned potential PET-OMat"}, "values": {"host_band_gap_eV": 2.47, "stable_charges": [1, 0], "further_charges_may_be_stable": true, "transition_levels": [{"charges": "+1/0", "above_valence_band_eV": 1.62, "below_conduction_band_eV": 0.84}]}, "ground_state": {"method": "r²SCAN", "program": "our DFT code", "energy_above_hull_meV_per_atom": 0, "magnetic_order": "none"}, "notes_on_the_results": {"notes": ["Charges from +1 to −3 were calculated, in a supercell of 60 atoms whose images lie 10.5 Å apart. There, at one mean-value k-point, away from Γ, VASP relaxed 23 defect structures with PBEsol, and then, with r²SCAN, the best at each charge that the defect held. A relaxation stops, often at its first step in the second functional, once it is predicted to gain under 4 meV more in the first or 8 meV in the second, and that gain is counted. One that runs out of steps may have up to 50 meV left. The size correction (after Kumagai and Oba) uses a static permittivity of 15 to 22 by axis. Of two sites it is on the one that is lowest at a charge of +1, by 0.90 eV in PBEsol. Its other charges were started only there, and on another site its levels may differ.", "VASP then ran HSE06 on three of the defect's structures and on the perfect cell, with the atoms held. Those are the states that were stable in r²SCAN or might become so, with any other spin that lay lowest in PBEsol but that neither of the two could hold, and the hybrid hasn't tested any other charge. The valence-band top is the perfect cell's highest level, moved by r²SCAN's step from its k-point to the true top, and the gap of 2.5 eV is HSE06's by our DFT code.", "As the Fermi level rises through the gap, the defect's charge goes from +1 to 0. (+1/0) lies 1.62 eV above the valence-band top and 0.84 eV below the conduction-band bottom. No negative state was found to be stable in the gap (but no starting structure put a second electron into the first one's distortion).", "Counting from the valence-band top, the study from r²SCAN's energies, in the same gap, has (+1/0) at 1.60 eV. That study's energy at a charge of 0 isn't plain r²SCAN's, whose self-interaction tends to spread a carrier. The trapped electron's energy is taken from its orbital, as calculated in the same structure without that carrier. Not all of that study's levels are settled.", "At a charge of +1, it has 6 O at 2.02 to 2.26 Å, where La had 6 O at 2.33 to 2.50 Å, and lies 0.3 Å off the site. At a charge of 0, with one unpaired electron and 60% of the atoms' spin on one Ag and one O, it has 6 O at 2.00 to 2.52 Å, where La had 6 O at 2.33 to 2.50 Å, and lies 0.3 Å off the site.", "With self-interaction taken out, the study in r²SCAN traps an electron 0.87 eV from the conduction-band bottom, at a charge of 0. Methods can differ by half an eV or more on such a carrier, even on one structure.", "HSE06 often makes so wide a gap too narrow, by a few tenths of an eV or, in the widest, by over 2 eV, so levels may lie further from one edge or both than is given, and one just inside the true gap may be missed.", "The remaining notes are on the crystal's structure and ground state.", "The crystal's relaxation began in space group P-1 with 10 atoms in the primitive cell, and ended within 0.03 Å of the higher symmetry of space group P2/m."], "on_the_method": {"known_error": "Twenty donors' levels were 0.13 eV from measured ones on average, but the eight deeper than 0.1 eV were 0.3 off and the worst 1.2."}}, "run_times": {"this_property": ["Our DFT code, r²SCAN single point (10 atoms, 60 k-points): 18 s on 4 vCPUs (Intel Xeon).", "Our DFT code, r²SCAN single point (10 atoms, 256 k-points): 6 s on 16 vCPUs (AMD EPYC).", "Our DFT code, HSE06 single point with band energies (10 atoms, 108 k-points, bands at 4 k-points): 3.4 min on 16 vCPUs (Intel Xeon).", "Our DFT code, r²SCAN single point with band energies (10 atoms, 128 k-points, bands at 4 k-points): 22 s on 4 vCPUs (Intel Xeon).", "Our DFT code, r²SCAN DFPT Γ-point phonons, permittivity and Born charges with their ground state (10 atoms, 90 k-points, further k-points of its own for the field's response): 38 s on 16 vCPUs (AMD EPYC).", "pydefect, finite-size charge corrections, 33 runs: 2 to 4 s each on 4 vCPUs, summing to 88 s.", "Its runs, timed or not, include those on the perfect crystal, and the semilocal search for the defect's structures."]}}